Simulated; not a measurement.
{"formula": "Hf6Rh5Ir", "space_group": "Immm", "property": "optical response and colour of a metal", "method": {"name": "r²SCAN", "program": "dft", "known_error": "In our tests on 21 metals, its reflectance near 633 nm missed the measured one by 4 percentage points in the median, but by 19 to 28 in copper, TiN and AuAl₂, and in an earlier test by 38 in VN."}, "notes": ["The spectrum is that of independent particles, without local fields or spin–orbit coupling. The free electrons' damping isn't calculated, but taken as 0.1 eV. The transitions between bands are smeared by 0.1 eV, and their lifetimes, which would smooth peaks and dips, are left out.", "A reflectance is a flat surface's at normal incidence, and the colour is that of its mirror reflection in daylight. They and ε are means over polarisations. The film is free-standing and has that mean ε, and the sunlight is AM1.5G. The sphere is far smaller than the wavelength, and a value for a range is a mean over photon energy. The dip is the lowest clear local minimum from 390 to 750 nm, and its place is only rough.", "The lowest plasmon is taken as the first energy at which ε₁ rises through zero with an ε₂ under 2, or under 5 if that zero is sharp. The strongest peak of energy loss can lie far higher. Over 8 eV ε₁ often grazes zero, so the plasmon can be many eV wide, and another zero could have counted. Its energy hasn't been tested against measurement."], "caution": "The crystal's structure or ground state is in some doubt; see the notes after the results.", "structure": {"cell": {"a": 4.581, "b": 6.52, "c": 13.891}, "sites": [["Hf", "4g", 0, 0.2536, 0], ["Hf", "8l", 0, 0.2474, 0.3344], ["Rh", "2b", 0, 0.5, 0.5], ["Rh", "4i", 0, 0, 0.1613], ["Rh", "4j", 0.5, 0, 0.3215], ["Ir", "2c", 0.5, 0.5, 0]], "relaxed_in": "r²SCAN", "starting_structure": "a calculated one from the Alexandria database"}, "values": {"unscreened_plasma_energy_of_free_electrons_eV": 4.78, "least_unscreened_plasma_energy_over_polarisations_eV": 4.26, "polarisation_of_plasmon_and_onset": "along b", "lowest_plasmon_eV": 12.43, "interband_onset_eV": null, "reflectance_percent": {"450 nm": 32, "550 nm": 33, "633 nm": 58, "650 nm": 61}, "permittivity_at_633_nm": {"ε1": -5.5, "ε2": 7.5}, "dip_in_reflectance": {"wavelength_nm": 510, "reflectance_percent": 30}, "interband_ε2": {"0.5 eV": 95, "0.75 eV": 37, "1 eV": 19, "1.25 eV": 15, "1.5 eV": 13, "2 eV": 6.9, "3 eV": 8.7, "5 eV": 13}, "plasmonic_quality_−ε1/ε2_at_633_nm": 0.73, "colour_CIELAB": {"L*": 68, "a*": 17, "b*": 8, "C*": 19}, "sunlight_absorbed_by_an_opaque_piece_percent": 38, "daylight_through_a_10_nm_film_percent": 52, "width_of_hyperbolic_range_eV": 0.0, "absorption_of_a_small_sphere_in_water_um2_per_um3": {"400 to 700 nm": 21, "700 to 1350 nm": 5.6}, "mean_interband_ε2_from_800_to_2500_nm": 29}, "ground_state": {"method": "r²SCAN", "program": "dft", "energy_above_hull_meV_per_atom": 74, "magnetic_order": "none"}, "notes_on_the_results": {"notes": ["The free electrons' plasma energy is 4.78 eV (4.3 along a, 5.5 along b and 4.5 along c). The plasmon is given for light polarised along b, where the crystal conducts best. That polarisation's ε₁ first rises through zero at 2.24 eV, but with an ε₂ of 6.3 that is too damped to count as a plasmon. The lowest zero that is sharp, or has little loss, is the plasmon at 12.43 eV.", "Up to 8 eV, the mean ε₂ of the transitions between bands has local peaks of 18 at 4.4 eV and 11 at 6.4 eV. For light polarised along b, the ε₂ of the transitions between bands is already over 1 at 0.3 eV, the lowest energy that is looked at, so no onset is given. A clear window, in which it stays under 1 just above the plasmon, is looked for only where the plasmon lies under 5 eV.", "At 633 nm, depending on the polarisation, it reflects 56% along a, 58% along b and 59% along c, a contrast of 4 points by the unrounded values.", "Between 0.5 and 5 eV, a small sphere of it in water absorbs with its most prominent peak at 2.10 eV, where its cross-section for each volume is 34 μm² per μm³ and ε is −2.9 + 6.6i for the polarisation that absorbs most. The sphere's plasmon needs ε₁ near −3.5 and a small ε₂.", "From 4.55 eV to 4.64 eV, ε₁ is negative for one polarisation and positive for another. But to count as hyperbolic it has to be larger in size than ε₂ in both, and no such range is 0.05 eV wide. Within that stretch it comes nearest at 4.59 eV, where ε is 0.21 + 17i along a, −0.59 + 17i along b and 0.53 + 16i along c.", "The remaining notes are on the crystal's structure and ground state.", "The crystal's relaxation began in space group C2/m with 12 atoms in the primitive cell, and ended within 0.03 Å of the higher symmetry of space group Immm.", "Started from a learned potential's guess instead, DFT relaxes the crystal into another form, with space group C2/m and 17.24 Å³ per atom, which is 8 meV per atom lower, and which the energy above the hull doesn't count."]}, "run_times": {"this_property": ["r²SCAN single point with independent-particle optics (12 atoms, 320 k-points, 160-point k-mesh for the optics, 254 bands, k·p interpolation between the k-points): 2.5 min on 16 vCPUs (Intel Xeon)."]}}